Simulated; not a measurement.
{"formula": "YP5O14", "space_group": "Pnma", "property": "spin–orbit splittings at the band edges", "method": {"name": "r²SCAN with spin–orbit coupling", "program": "dft", "known_error": "In our tests on 11 semiconductors with no atom heavier than tellurium, r²SCAN's split-off energies were typically 5% under the measured ones (in Carrier and Wei, arXiv:cond-mat/0403409), while its gaps are usually too narrow, and its spin splittings have had only one test against measurement (Sakano et al., arXiv:1205.3005)."}, "notes": ["The bands, and so the gap, were made self-consistent with spin–orbit coupling, with no atom moved.", "The crystal has an inversion, which with time reversal keeps every level twofold, so no band's spins are split.", "The remaining notes are on the crystal's structure and ground state.", "The gap in r²SCAN is typically 20 to 30% too narrow, by our tests."], "values": {"r²SCAN_gap_without_the_coupling_eV": 6.49, "r²SCAN_gap_with_the_coupling_eV": 6.49, "valence_top_at": "Γ", "conduction_bottom_at": "Γ", "valence_spin_splitting_meV": 0, "valence_spin_splitting_coefficient_α_eV_Å": 0, "conduction_spin_splitting_meV": 0, "conduction_spin_splitting_coefficient_α_eV_Å": 0}, "structure": {"cell": {"a": 8.724, "b": 12.747, "c": 8.983}, "sites": [["Y", "4c", 0.0192, 0.25, 0.0573], ["P", "4c", 0.4285, 0.25, 0.0068], ["P", "8d", 0.009, 0.5824, 0.2978], ["P", "8d", 0.2431, 0.5679, 0.7731], ["O", "4c", 0.2721, 0.25, 0.9422], ["O", "4c", 0.4607, 0.25, 0.1676], ["O", "8d", 0.0069, 0.6358, 0.1537], ["O", "8d", 0.0257, 0.1533, 0.5643], ["O", "8d", 0.1124, 0.5063, 0.6803], ["O", "8d", 0.1568, 0.1171, 0.1602], ["O", "8d", 0.1652, 0.5301, 0.3441], ["O", "8d", 0.1738, 0.6276, 0.8965]], "relaxed_in": "r²SCAN", "starting_structure": "a measured one from the Crystallography Open Database"}, "ground_state": {"method": "r²SCAN", "program": "dft", "energy_above_hull_meV_per_atom": 0, "magnetic_order": "none"}, "notes_on_the_results": {"notes": ["Without the coupling, neither edge is a threefold level that lies clear of the other bands, so no split-off energy is given."]}, "run_times": {"this_property": ["r²SCAN+SOC single point with band energies (80 atoms, 12 k-points, with a search for the band edges over many further k-points): 80 s on 16 vCPUs (Intel Xeon)."]}}